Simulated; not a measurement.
{"formula": "Ba3MgH8", "space_group": "P6_3mc", "property": "band gap", "method": {"name": "HSE06, without phonons or spin–orbit coupling, but for the values that name the coupling", "program": "dft", "known_error": "In our tests on 150 semiconductors to which it gave 1 to 4 eV, HSE06 missed the measured gap by 0.3 eV on average, and was up to about 1 eV too narrow in ionic ones."}, "notes": ["HSE06's band edges were sought on its k-mesh, at points where the ground state's bands lie at or near their edges, and where its own levels pointed to a narrower gap. So a place that symmetry doesn't fix is usually taken from those bands, and is only rough.", "Coordinates of k are in the reciprocal axes of the conventional cell."], "values": {"band_gap_eV": 3.62, "gap_type": "indirect", "valence_top_at": "Γ", "conduction_bottom_at": "M", "least_direct_gap_eV": 3.96, "least_direct_gap_at": "near k = (0.43, 0, 0)", "band_gap_with_spin_orbit_eV": 3.62}, "structure": {"cell": {"a": 8.221, "c": 6.186}, "sites": [["Ba", "6c", 0.1724, 0.8276, 0], ["Mg", "2b", "1/3", "2/3", 0.4949], ["H", "2a", 0, 0, 0.2689], ["H", "2b", "1/3", "2/3", 0.8232], ["H", "6c", 0.1873, 0.8127, 0.581], ["H", "6c", 0.4494, 0.5506, 0.2876]], "relaxed_in": "r²SCAN", "starting_structure": "a calculated one from the Alexandria database"}, "ground_state": {"method": "r²SCAN", "program": "dft", "energy_above_hull_meV_per_atom": 55, "band_gap_eV": 3.1, "magnetic_order": "none"}, "notes_on_the_results": {"notes": ["Spin–orbit coupling doesn't change the gap in r²SCAN on this structure, and so is taken not to change HSE06's."]}, "run_times": {"this_property": ["HSE06 single point with band energies (24 atoms, 3×3×3 k-mesh, bands at 7 k-points): 31 s on 16 vCPUs (Intel Xeon).", "r²SCAN+SOC single point with band energies (24 atoms, 36 k-points, with a search for the band edges over many further k-points): 31 s on 16 vCPUs (Intel Xeon).", "Together these used 17 vCPU-minutes.", "Of these, the runs added for a study of the band edges with spin–orbit coupling (methods run: r²SCAN+SOC) used 8.3 vCPU-minutes.", "A calculation may also rest on runs that weren't added for it."]}}